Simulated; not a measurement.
{"formula": "Fe4O5", "space_group": "Cmcm", "property": "a calculation that gave no result", "of": {"calculation": "a slab", "settings": {"faces": 3, "most_electrons": 3000, "hybrid_electrons": 1200, "states": true, "thickness": 12, "hybrid": true}, "face": "(0 0 1)", "cut": "2 of 3"}, "method": {"name": "a slab, for the crystal as relaxed in r²SCAN+U (U = 2.5 eV on Fe)", "program": "dft"}, "notes": ["Those differ slightly, which adds to the error of any difference between the runs, and can by itself fail a check.", "The remaining notes are on the crystal's structure and ground state.", "In our tests on oxides, the gap in r²SCAN with a U missed measured ones by 0.5 eV on average, and was about as often too wide as too narrow.", "r²SCAN+U can choose the wrong magnetic order, or give one to a crystal that really has none."], "caution": "The crystal's structure or ground state is in some doubt; see the notes after the results.", "structure": {"cell": {"a": 2.885, "b": 9.946, "c": 12.593}, "sites": [["Fe", "4a", 0, 0, 0], ["Fe", "4c", 0, 0.4944, 0.25], ["Fe", "8f", 0, 0.2625, 0.6156], ["O", "4c", 0, 0.8458, 0.25], ["O", "8f", 0, 0.0793, 0.1484], ["O", "8f", 0, 0.3654, 0.0358]], "relaxed_in": "r²SCAN+U (U = 2.5 eV on Fe)", "starting_structure": "a measured one from the Crystallography Open Database"}, "ground_state": {"method": "r²SCAN+U", "program": "dft", "energy_above_hull_meV_per_atom": 68, "magnetic_order": "antiferromagnetic", "kind_of_order_is_decided_in_this_method": false}, "notes_on_the_results": {"notes": ["The slab of (0 0 1) gave no values. A run needed more time or memory than it was given.", "The remaining notes are on the crystal's structure and ground state.", "An atom of Fe has a shortest bond of 2.03 Å, against 2.20 in the starting structure.", "The lowest calculated mixture of competing phases rests on the fitted energy of Fe, with which that metal's compounds are usually off by 0.1 eV for each of its atoms, and seldom by over 0.3. Alloys and other metal-rich compounds of Fe are left out in r²SCAN+U, and one of them might lower the mixture.", "The magnetic order is undecided, since the lowest states are too close to rank with confidence.", "In its magnetic order, a distortion shifts atoms by up to 0.03 Å, which is averaged out in the structure that is given."]}, "run_times": {"this_calculation": ["The learned potential PET-OMat, first guess at the structure, which DFT may not use (36 atoms): 13 s on 4 vCPUs (AMD EPYC).", "The learned potential PET-OMat, screening and relaxations of candidate slabs, 5 runs: from 9 s (at most 96 atoms) to 17 min (at most 191 atoms, 12 faces) on 16 vCPUs (AMD EPYC), summing to 27 min.", "r²SCAN+U relaxation in a fixed cell, 7 runs (spin-polarised): from 4.7 min (36 atoms, 90 k-points, 6 steps) to 52 min (108 atoms, 8 k-points, cell with vacuum, 33 steps) on 16 vCPUs, summing to 1.8 h.", "r²SCAN+U relaxation in a fixed cell (180 atoms, 8 k-points, spin-polarised, cell with vacuum, 7 steps): 13 min on 32 vCPUs (AMD EPYC).", "r²SCAN+U single point, 12 runs (spin-polarised): from 26 s (36 atoms, 90 k-points) to 11 min (72 atoms, 30 k-points, cell with vacuum) on 16 vCPUs (AMD EPYC), summing to 34 min.", "r²SCAN+U single point, 2 runs (spin-polarised, cell with vacuum): 8.4 min (180 atoms, 15 k-points) and 15 min (72 atoms, 110 k-points) on 32 vCPUs (AMD EPYC).", "r²SCAN+U single point with band energies (180 atoms, 15 k-points, bands at 17 k-points, spin-polarised, cell with vacuum): 14 min on 32 vCPUs (AMD EPYC).", "r²SCAN+U single point with band energies, 3 runs (spin-polarised): from 12 s (36 atoms, 20 k-points, bands at 1 k-point) to 6.7 min (72 atoms, 30 k-points, bands at 38 k-points, cell with vacuum) on 16 vCPUs (AMD EPYC), summing to 7.2 min.", "HSE06 single point with band energies (36 atoms, 20 k-points, bands at 4 k-points, spin-polarised): 2.0 min on 16 vCPUs (AMD EPYC).", "PBEsol+U single point, 2 runs (36 atoms, 10 k-points, spin-polarised): 28 to 42 s each on 4 vCPUs (Intel Xeon).", "PBEsol+U search for the lowest filling of the orbitals (36 atoms, 10 k-points, spin-polarised, light settings): 41 s on 16 vCPUs (AMD EPYC).", "HSE06 single point with band energies (36 atoms, 20 k-points, bands at 4 k-points, spin-polarised): 19 min on 16 vCPUs (AMD EPYC).", "HSE06 single point, with its SCF unconverged, 2 runs (108 atoms, 6 k-points, spin-polarised, cell with vacuum): 76 min to 2.4 h each on 32 vCPUs (Intel Xeon).", "HSE06 single point, with its SCF unconverged (36 atoms, 12 k-points, spin-polarised, cell with vacuum): 3.6 min on 16 vCPUs (AMD EPYC).", "r²SCAN+U relaxation in a fixed cell (36 atoms, 20 k-points, spin-polarised, cell with vacuum, 7 steps): 15 min on 16 vCPUs (AMD EPYC).", "HSE06 single point (36 atoms, 12 k-points, spin-polarised, cell with vacuum): 46 min on 16 vCPUs (AMD EPYC).", "r²SCAN+U single point, with its SCF unconverged, 2 runs (72 atoms, 30 k-points, spin-polarised, cell with vacuum): 2.2 h each on 16 vCPUs (AMD EPYC).", "r²SCAN+U single point, out of memory (72 atoms, 30 k-points, spin-polarised, cell with vacuum): 7 s on 32 vCPUs (AMD EPYC).", "Together these used 282 vCPU-hours."]}}